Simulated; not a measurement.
{"formula": "PuTa6Cl18", "space_group": "R-3", "property": "magnetic ground state among collinear orders", "method": {"name": "r²SCAN+U (U = 1 eV on Pu)", "program": "dft", "known_error": "Our tests don't give its error for the magnetic order of a compound of Np or Pu, and it can choose the wrong order, or give one to a crystal that really has none."}, "notes": ["The moments are spins alone, and a site's is that within a sphere whose radius is about 0.4 of its atom's shortest bond.", "The values with spin–orbit coupling rest on a further run, with no atom moved and the spins started along c. All the others leave it out. A small change in an actinide's spin doesn't show that the coupling matters little.", "The moments on plutonium are the spins alone, without the orbital moment, which opposes the spin and is usually as large or larger. The real moments on plutonium, and their order, may be quite different, or they may vanish. With five 5f electrons plutonium's real moment is about 1 μB at most, and with six it is zero, so a larger spin here doesn't mean a larger real moment."], "caution": "Some of these results are doubtful; see the notes after them.", "values": {"magnetic_order": "ferromagnetic", "kind_of_order_is_decided_in_this_method": false, "net_moment_μB_per_formula_unit": 4.0, "magnetisation_T": 0.07, "site_moments_μB": {"Pu": 4.73, "Ta": -0.06}, "with_spin_orbit": {"sizes_of_spin_moments_μB": {"Pu": 4.57}, "net_spin_moment_μB_per_formula_unit": 5.85}, "without_it_on_the_same_k_points": {"sizes_of_spin_moments_μB": {"Pu": 4.73}, "net_spin_moment_μB_per_formula_unit": 6.0}, "list_of_orders": [{"order": "spins opposed in half of the Pu–Pu pairs at 9.45 Å and none at 10.16 Å", "energy_meV_per_magnetic_atom": -0.3}, {"order": "spins opposed in 1/4 of the Pu–Pu pairs at 9.45 Å and all at 10.16 Å", "energy_meV_per_magnetic_atom": -0.3}, {"order": "spins opposed in all of the Pu–Pu pairs at 9.45 Å and all at 10.16 Å", "energy_meV_per_magnetic_atom": -0.2}, {"order": "spins opposed in half of the Pu–Pu pairs at 9.45 Å and all at 10.16 Å", "energy_meV_per_magnetic_atom": -0.2}, {"order": "parallel spins", "energy_meV_per_magnetic_atom": 0}]}, "structure": {"cell": {"a": 9.455, "c": 25.765}, "sites": [["Pu", "3a", 0, 0, 0], ["Ta", "18f", 0.041, 0.1946, 0.5462], ["Cl", "18f", 0.0205, 0.2455, 0.9381], ["Cl", "18f", 0.0479, 0.2286, 0.3917], ["Cl", "18f", 0.0583, 0.2572, 0.1671]], "relaxed_in": "r²SCAN+U (U = 1 eV on Pu)", "starting_structure": "a guess, made by putting other elements into another crystal's structure, and relaxing or resizing it with learned potentials"}, "ground_state": {"method": "r²SCAN+U", "program": "dft", "energy_above_hull_meV_per_atom": 0}, "notes_on_the_results": {"notes": ["By their coarse meshes of k-points, the list's energies can be several meV off.", "The lowest orders that were compared lie within 1 meV per magnetic atom of each other, so in this method the crystal would order only below about 10 K, if at all, unless other pairs of spins couple more strongly.", "The magnetic order is undecided, since the lowest states are too close to rank with confidence. One of them has opposed spins and no net moment, and the values are for another.", "No state is clearly lower than this one, of those found from nine collinear starts. The list's distances and energies, per Pu, are from rougher runs with fewer k-points, on the structure relaxed from parallel spins. With the full k-points, and relaxed only where that promised a gain, the best other state lies 0.3 meV per Pu lower. That is so slight that parallel spins are shown by convention. The list leaves out further states, from +0.1 up.", "An order of the f orbitals strains the crystal by up to 0.2% and shifts atoms by up to 0.01 Å, which is averaged out in the structure that is given.", "The electrons with a U may settle in several states, and this is the lowest that a search found in this cell. The orbitals with a U have less symmetry than the starting structure, and the atoms were free to follow."]}}